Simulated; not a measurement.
{"material": "amorphous SiO₂/largely crystalline HfO₂ with an oxide layer of 50% Lu and 50% Tl", "family": "dipole layers between amorphous silica and largely crystalline hafnia", "design": {"dopant": "Tl", "codopant": "Lu", "share": 50}, "added_cations_1e14_per_cm2": {"Lu": 3.63, "Tl": 3.63}, "method": "Learned potentials made this structure. NEP89 quenched the two films, and PET-MAD relaxed them, and then, with every mass set to 25 u, melted the middle of the stack at 5000 K, held it at 3200 K for 4.5 ps, cooled it to 1400 K in 9 ps and then to 100 K, and relaxed it. r²SCAN at 500 eV (PAW, Γ point, dipole correction) then relaxed it for up to 12 steps, towards 0.12 eV/Å. Atoms tagged 0 stayed where the potentials put them, and those tagged 2 moved as one body. The undoped stacks' and crystalline oxides' values were calculated beforehand in the DFT code, with the same PAW files. A threshold shift is the vacuum step of a blank, which is the same stack with a layer of HfO₂, less this stack's.", "check_against_measurements": "This method missed its check: for six elements, differences between mean shifts were 0.32 V off, where 0.25 was allowed and predicting no change gives 0.44. That supports a large change's direction, and not its size. The other quantities are unchecked. No measured shift was compared for Lu. No measured shift was compared for Tl.", "limits": "There is no silicon channel, gate metal or fixed charge, and the layer was put at the interface by hand. The potentials have no explicit long-range electrostatics. PET-MAD's energies favour large dipoles more than r²SCAN's do, so it probably exaggerates differences between layers. The slab's free faces can set its gap. The melt's height is fixed by an assumed volume for each oxide, which the added thickness mostly repeats.", "note": "This is one small glass. Its step scatters from glass to glass by 0.6 to 1.2 V, depending on the layer, so only the mean of many is a prediction. A state's shares are as the DFT code divides it among the atoms, and another division would give other shares.", "zero_of_the_shifts": "The blank only adds HfO₂ to HfO₂, which should shift nothing, yet its vacuum step lies 0.26 ± 0.05 V from that of the stack with no layer, for an unknown cause. So the zero of these shifts is unsure by about that much, and those from the blank were mostly more negative than the measured ones.", "threshold_shift_of_all_cells_V": {"mean": -0.734, "standard_error": 0.084, "cells": 125, "mean_from_the_stack_with_no_layer": -0.454}, "r2SCAN": {"vacuum_step_hafnia_less_silica_eV": -1.714, "slab_gap_eV": 3.563, "highest_filled_state_shares": {"O": 0.58, "Si": 0.01, "Hf": 0.01, "Lu": 0.07, "Tl": 0.33}, "lowest_empty_state_shares": {"O": 0.44, "Si": 0.0, "Hf": 0.45, "Lu": 0.02, "Tl": 0.08}, "threshold_shift_V": -0.14, "largest_force_left_eV_per_angstrom": 0.069, "dopants": {"Lu": {"effective_coordination_number": 4.57, "oxygen_bond_angstrom": 2.152, "share_of_its_oxygens_on_Si": 0.56, "share_of_its_oxygens_on_Hf": 0.5}, "Tl": {"effective_coordination_number": 4.99, "oxygen_bond_angstrom": 2.793, "share_of_its_oxygens_on_Si": 0.41, "share_of_its_oxygens_on_Hf": 0.59}}, "Si_O_Si_bridges": 42, "oxygens_on_one_Si": 11, "O_O_bonds": 0}, "structure_from_the_learned_potentials": {"cell_angstrom": [10.5, 10.5, 29.0], "elements": "O O O O O O O O O O Si O O Si O Si O Si Si Si O O Si O Si Si O O O O O O O O O Si Si Si Si O O O O Si Si Si Si O O O O O O Si O Si Si Si O Si Si O O O Si O O O O O O O Hf O O Hf O O O Hf Hf O Hf O Hf Hf Hf Hf O Hf O O Hf O O O Hf Hf Hf O O O O O O O O O O O O Hf Hf O Hf Hf O O O Hf O O Hf O O O O O Hf O O O O O O Hf O O Hf O O O O Hf Lu Lu O O O O O Tl Lu Tl O Tl O Tl Lu O", "tags": "0000001010011001100101110011100000010111111100110101001010111010101111111112112222111122112121221122222111122212112212111111212121221221221122221111111111111111", "positions_angstrom": [[5.554, 1.892, 6.203], [6.562, 4.452, 5.695], [10.26, 9.547, 7.64], [0.335, 1.472, 8.759], [4.855, 10.169, 7.567], [3.696, 0.195, 5.227], [9.931, 6.072, 12.507], [0.95, 10.071, 5.313], [0.799, 8.298, 12.32], [6.982, 8.707, 7.668], [5.445, 3.518, 6.497], [5.437, 5.362, 12.832], [4.658, 1.064, 11.479], [2.313, 3.588, 6.131], [0.058, 5.784, 7.906], [4.253, 6.49, 9.599], [2.121, 6.053, 15.095], [0.138, 5.9, 6.291], [1.889, 1.726, 8.363], [5.062, 6.952, 12.507], [4.656, 7.613, 8.472], [2.701, 6.131, 9.056], [1.917, 4.637, 14.295], [8.099, 2.459, 7.775], [2.177, 0.62, 5.687], [10.296, 10.442, 8.969], [9.716, 6.412, 15.181], [2.446, 10.337, 11.809], [7.602, 3.992, 10.12], [8.821, 9.131, 5.61], [3.919, 3.954, 6.039], [5.776, 3.847, 8.087], [0.394, 7.495, 5.942], [2.238, 0.575, 7.295], [6.264, 9.827, 5.427], [5.99, 0.3, 10.906], [7.304, 8.705, 6.055], [3.051, 1.192, 11.18], [1.091, 5.773, 9.27], [8.301, 8.964, 13.895], [8.748, 0.321, 9.437], [5.71, 5.636, 9.722], [6.468, 7.73, 12.264], [2.358, 3.992, 11.34], [7.601, 5.665, 6.137], [6.919, 4.729, 8.891], [7.903, 1.64, 9.038], [7.046, 10.268, 12.0], [7.612, 5.646, 7.759], [3.78, 4.084, 10.654], [9.173, 5.46, 5.69], [10.413, 0.221, 12.626], [2.057, 3.175, 7.678], [10.387, 9.056, 6.098], [0.568, 9.74, 10.166], [5.102, 0.3, 6.083], [7.683, 8.773, 12.434], [5.566, 8.991, 8.433], [1.178, 4.437, 10.271], [0.9, 9.828, 11.763], [9.578, 5.393, 13.908], [7.103, 7.134, 5.6], [4.15, 7.031, 11.135], [1.957, 2.213, 5.264], [10.196, 7.352, 11.567], [1.336, 4.87, 5.781], [5.688, 9.558, 9.936], [8.835, 8.229, 11.388], [2.238, 2.422, 11.868], [0.301, 6.877, 10.16], [2.878, 1.41, 9.593], [6.63, 1.568, 10.058], [4.828, 3.412, 17.408], [0.627, 8.78, 15.914], [8.206, 6.889, 20.173], [1.278, 7.246, 22.241], [4.713, 8.429, 16.853], [9.979, 2.322, 17.726], [8.278, 5.88, 23.717], [10.028, 4.581, 23.346], [4.781, 1.997, 22.244], [4.781, 5.877, 23.713], [10.139, 2.92, 19.556], [8.758, 4.466, 19.581], [0.908, 7.041, 16.439], [3.996, 8.612, 18.632], [6.526, 9.829, 23.343], [6.531, 4.584, 23.344], [7.326, 0.607, 17.873], [6.516, 1.171, 19.584], [6.527, 8.357, 21.951], [0.952, 4.596, 19.381], [1.278, 1.995, 22.245], [1.238, 7.115, 20.153], [1.277, 8.686, 23.766], [8.276, 0.628, 23.72], [6.296, 4.241, 14.461], [7.948, 2.21, 16.844], [10.026, 9.831, 23.344], [3.029, 3.106, 21.96], [10.029, 3.107, 21.958], [8.275, 8.686, 23.763], [4.782, 3.437, 23.77], [4.674, 4.648, 15.85], [6.601, 6.299, 15.295], [4.326, 7.601, 13.764], [4.379, 7.158, 19.995], [4.775, 0.628, 23.716], [10.028, 8.356, 21.954], [3.028, 8.358, 21.954], [4.401, 4.671, 18.958], [8.278, 7.245, 22.239], [2.825, 5.771, 19.559], [6.224, 2.871, 13.078], [4.777, 7.245, 22.239], [3.03, 4.581, 23.346], [2.359, 3.384, 15.172], [1.279, 5.876, 23.714], [1.174, 0.826, 15.182], [6.845, 5.136, 19.676], [9.004, 1.457, 15.324], [6.772, 6.108, 18.061], [10.011, 6.153, 19.658], [2.564, 6.85, 17.805], [8.279, 3.438, 23.77], [4.987, 10.22, 19.288], [10.026, 5.828, 21.758], [8.398, 4.199, 16.522], [8.278, 1.994, 22.246], [4.775, 2.054, 20.195], [1.278, 3.435, 23.773], [3.021, 0.579, 21.759], [6.571, 3.13, 18.587], [3.028, 5.83, 21.76], [10.024, 0.579, 21.76], [3.138, 1.029, 19.473], [4.778, 8.685, 23.767], [6.526, 0.579, 21.76], [8.082, 6.073, 16.55], [1.312, 1.859, 20.079], [1.275, 0.626, 23.718], [6.53, 5.829, 21.756], [6.531, 3.108, 21.956], [3.027, 9.832, 23.344], [4.402, 6.755, 15.634], [0.433, 2.553, 15.772], [0.254, 4.273, 14.238], [3.49, 1.998, 17.75], [2.313, 4.835, 12.743], [2.409, 9.794, 18.832], [8.406, 1.844, 20.157], [8.835, 2.348, 12.316], [5.725, 3.793, 11.292], [3.39, 0.8, 14.89], [6.203, 2.656, 15.943], [10.277, 9.816, 19.379], [8.206, 4.6, 13.834], [6.302, 9.885, 15.493], [10.022, 10.11, 14.633], [9.829, 6.744, 17.73]]}, "structure_after_r2SCAN": {"cell_angstrom": [10.5, 10.5, 29.0], "elements": "O O O O O O O O O O Si O O Si O Si O Si Si Si O O Si O Si Si O O O O O O O O O Si Si Si Si O O O O Si Si Si Si O O O O O O Si O Si Si Si O Si Si O O O Si O O O O O O O Hf O O Hf O O O Hf Hf O Hf O Hf Hf Hf Hf O Hf O O Hf O O O Hf Hf Hf O O O O O O O O O O O O Hf Hf O Hf Hf O O O Hf O O Hf O O O O O Hf O O O O O O Hf O O Hf O O O O Hf Lu Lu O O O O O Tl Lu Tl O Tl O Tl Lu O", "tags": "0000001010011001100101110011100000010111111100110101001010111010101111111112112222111122112121221122222111122212112212111111212121221221221122221111111111111111", "positions_angstrom": [[5.554, 1.892, 6.203], [6.562, 4.452, 5.695], [10.26, 9.547, 7.64], [0.335, 1.472, 8.759], [4.855, 10.169, 7.567], [3.696, 0.195, 5.227], [9.905, 6.119, 12.484], [0.95, 10.071, 5.313], [0.781, 8.316, 12.312], [6.982, 8.707, 7.668], [5.445, 3.518, 6.497], [5.26, 5.462, 12.886], [4.65, 1.062, 11.469], [2.313, 3.588, 6.131], [0.058, 5.784, 7.906], [4.228, 6.493, 9.582], [1.867, 6.127, 15.026], [0.138, 5.9, 6.291], [1.889, 1.726, 8.363], [4.976, 7.046, 12.479], [4.656, 7.613, 8.472], [2.682, 6.131, 9.034], [1.684, 4.696, 14.249], [8.117, 2.479, 7.778], [2.177, 0.62, 5.687], [10.296, 10.442, 8.969], [9.463, 6.391, 15.144], [2.438, 10.352, 11.806], [7.581, 4.024, 10.15], [8.821, 9.131, 5.61], [3.919, 3.954, 6.039], [5.776, 3.847, 8.087], [0.394, 7.495, 5.942], [2.238, 0.575, 7.295], [6.264, 9.827, 5.427], [5.973, 0.313, 10.879], [7.304, 8.705, 6.055], [3.05, 1.2, 11.167], [1.076, 5.78, 9.259], [8.21, 8.967, 13.878], [8.743, 0.314, 9.415], [5.685, 5.644, 9.713], [6.426, 7.736, 12.213], [2.306, 4.002, 11.326], [7.601, 5.665, 6.137], [6.919, 4.729, 8.891], [7.898, 1.626, 9.012], [7.019, 10.283, 11.988], [7.612, 5.646, 7.759], [3.747, 4.138, 10.69], [9.173, 5.46, 5.69], [10.427, 0.249, 12.656], [2.057, 3.175, 7.678], [10.387, 9.056, 6.098], [0.55, 9.753, 10.181], [5.102, 0.3, 6.083], [7.64, 8.777, 12.395], [5.566, 8.991, 8.433], [1.143, 4.431, 10.24], [0.893, 9.847, 11.773], [9.373, 5.436, 13.82], [7.103, 7.134, 5.6], [4.095, 7.075, 11.097], [1.957, 2.213, 5.264], [10.18, 7.388, 11.54], [1.336, 4.87, 5.781], [5.683, 9.556, 9.932], [8.812, 8.261, 11.366], [2.226, 2.429, 11.852], [0.301, 6.895, 10.148], [2.888, 1.42, 9.584], [6.623, 1.558, 10.021], [4.49, 3.516, 17.352], [0.316, 8.82, 15.935], [7.851, 7.032, 20.108], [0.913, 7.364, 22.173], [4.367, 8.556, 16.768], [9.525, 2.623, 17.651], [7.912, 5.999, 23.649], [9.663, 4.7, 23.278], [4.415, 2.115, 22.176], [4.415, 5.996, 23.645], [9.756, 3.067, 19.523], [8.374, 4.6, 19.52], [0.605, 7.073, 16.387], [3.637, 8.743, 18.539], [6.161, 9.948, 23.275], [6.165, 4.703, 23.276], [7.007, 0.698, 17.81], [6.171, 1.284, 19.506], [6.161, 8.476, 21.883], [0.605, 4.715, 19.359], [0.912, 2.114, 22.177], [0.882, 7.237, 20.083], [0.911, 8.804, 23.698], [7.911, 0.746, 23.652], [6.128, 4.328, 14.524], [7.581, 2.259, 16.738], [9.661, 9.95, 23.276], [2.664, 3.225, 21.892], [9.663, 3.226, 21.89], [7.91, 8.805, 23.695], [4.416, 3.556, 23.702], [4.485, 4.812, 15.853], [6.335, 6.554, 15.207], [4.213, 7.804, 13.666], [4.015, 7.31, 19.934], [4.409, 0.746, 23.648], [9.663, 8.475, 21.886], [2.663, 8.477, 21.886], [4.142, 4.821, 18.938], [7.912, 7.364, 22.171], [2.494, 5.884, 19.508], [6.071, 2.945, 13.158], [4.412, 7.364, 22.171], [2.664, 4.7, 23.278], [2.154, 3.479, 15.169], [0.913, 5.995, 23.646], [0.973, 0.878, 15.36], [6.444, 5.283, 19.585], [8.772, 1.573, 15.273], [6.47, 6.264, 17.984], [9.644, 6.274, 19.602], [2.234, 6.926, 17.759], [7.914, 3.557, 23.702], [4.619, 10.351, 19.19], [9.66, 5.947, 21.69], [7.677, 4.316, 16.193], [7.913, 2.113, 22.178], [4.42, 2.169, 20.125], [0.912, 3.553, 23.706], [2.655, 0.698, 21.691], [6.233, 3.229, 18.505], [2.663, 5.949, 21.692], [9.658, 0.697, 21.693], [2.773, 1.16, 19.409], [4.412, 8.804, 23.699], [6.16, 0.698, 21.692], [7.75, 6.228, 16.456], [0.934, 1.974, 19.999], [0.91, 0.745, 23.65], [6.164, 5.948, 21.688], [6.165, 3.226, 21.889], [2.661, 9.951, 23.276], [4.128, 6.898, 15.519], [0.236, 2.622, 15.836], [0.028, 4.29, 14.202], [3.043, 2.212, 17.729], [2.155, 4.845, 12.722], [2.046, 9.922, 18.761], [8.044, 1.973, 20.099], [8.678, 2.383, 12.38], [5.7, 3.926, 11.353], [3.157, 1.1, 14.656], [5.76, 2.604, 15.926], [10.021, 9.87, 19.232], [7.964, 4.761, 13.608], [5.944, 9.898, 15.158], [9.851, 10.213, 14.627], [9.515, 6.784, 17.656]]}, "run_times": ["melt and quench of 2 cells with the learned potential PET-MAD, 64 runs (160 atoms): 1,968 to 5,215 s each on 4 vCPUs (AMD EPYC, Intel Xeon).", "r²SCAN relaxation, 125 runs (160 atoms): 128 to 1,288 s each on 16 vCPUs (AMD EPYC, Intel Xeon).", "HSE06 single point, 4 runs (160 atoms): 514 to 918 s each on 16 vCPUs (AMD EPYC, Intel Xeon)."]}